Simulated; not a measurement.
{"formula": "Eu8In3", "space_group": "P-1", "property": "surface energy and work function", "of": {"face": "(0 1 0)", "terminations": ["half a plane of Eu, with In at 0.43 Å beneath it as cut", "half a plane of Eu, with Eu2In at 0.85 Å beneath it as cut"]}, "method": {"name": "r²SCAN on a slab", "program": "dft", "known_error": "In our r²SCAN tests on four faces of Fe and Ni, work functions were 0.25 to 1.0 eV too low, and Fe's mean surface energy matched measurement; other magnets' are untested."}, "notes": ["The slab was started in the crystal's magnetic order, and no other was tried at the face.", "The surface stress is rough: in our test on one face of a metal, it went from 0.8 to 1.9 N/m with the mesh and the thickness.", "The moments are sizes, for each element's outermost atoms, however deep those lie. Each is within a sphere whose radius is about 0.4 of its atom's shortest bond, so a change in that bond at the face changes the value by that alone.", "The cut leaves half of one plane on each side, and a face that ends in a whole plane can have very different values.", "The cut breaks 17.4 Eu–Eu (3.47 to 4.30 Å) and 10.5 Eu–In (3.30 to 3.66 Å) bonds per nm², for the two new faces together.", "The slab's two sides differ, so its energy and stress are their means, and any pair of numbers is in the order of the terminations.", "The slab is bare and stoichiometric. A learned potential (PET-OMat) chose its cut and starting positions, from which r²SCAN relaxed it, with its middle held. A reconstruction may have been missed, and no other thickness was tried.", "The remaining notes are on the crystal's structure and ground state.", "r²SCAN puts Eu's filled 4f levels too high, which narrows the gap of a compound of divalent Eu or closes it, and its volume can be 5% too small.", "r²SCAN can choose the wrong magnetic order in a metal."], "caution": "Some of these results are doubtful; see the notes after them.", "structure": {"cell": {"a": 9.758, "b": 9.796, "c": 9.919, "alpha": 98.97, "beta": 100.77, "gamma": 119.85}, "sites": [["Eu", "2i", 0.0417, 0.708, 0.1517], ["Eu", "2i", 0.0277, 0.6994, 0.7964], ["Eu", "2i", 0.1681, 0.1211, 0.3885], ["Eu", "2i", 0.1998, 0.4978, 0.6136], ["Eu", "2i", 0.2677, 0.1579, 0.7976], ["Eu", "2i", 0.3839, 0.3953, 0.1458], ["Eu", "2i", 0.4242, 0.7688, 0.3932], ["Eu", "2i", 0.4673, 0.0618, 0.1717], ["In", "1a", 0, 0, 0], ["In", "1h", 0.5, 0.5, 0.5], ["In", "2i", 0.1783, 0.8403, 0.5327], ["In", "2i", 0.3243, 0.6576, 1.0012]], "relaxed_in": "r²SCAN", "starting_structure": "a calculated one from the Materials Project", "slab": {"atoms": 88, "thickness_A": 16.3, "surface_cell": {"a": 9.92, "b": 19.52, "gamma": 100.8}}}, "values": {"mean_surface_energy_J_per_m2": 0.68, "work_function_eV": [2.92, 2.67], "mean_tensile_surface_stress_averaged_over_directions_N_per_m": 0.4, "outer_atoms_move_out_from_slab_middle_A": [{"Eu": -0.04}, {"Eu": -0.03}], "moment_within_spheres_of_topmost_atoms_μB": [{"Eu": 7.15}, {"Eu": 6.97}], "their_moment_within_spheres_in_the_crystal_μB": [{"Eu": 6.91}, {"Eu": 6.91}]}, "ground_state": {"method": "r²SCAN", "program": "dft", "energy_above_hull_meV_per_atom": 0, "magnetic_order": "ferromagnetic", "kind_of_order_is_decided_in_this_method": false}, "notes_on_the_results": {"notes": ["Another cut of this face gives 0.67 J/m², as the mean of its two sides.", "Another cut of this face, which the learned potential puts about as low or lower, wasn't calculated to the end or failed a check.", "The remaining notes are on the crystal's structure and ground state.", "The magnetic order is undecided, since the lowest states are too close to rank with confidence."]}, "run_times": {"this_property": ["The learned potential PET-OMat, first guess at the structure, which DFT may not use (22 atoms): 12 s on 4 vCPUs (AMD EPYC).", "The learned potential PET-OMat, screening and relaxations of candidate slabs, 3 runs (at most 96 atoms): from 92 s (1 face) to 5.1 min (14 faces) on 16 vCPUs, summing to 9.1 min.", "r²SCAN relaxation in a fixed cell, 4 runs (44 atoms, 16 k-points, spin-polarised, cell with vacuum): from 14 min (5 steps) to 31 min (15 steps) on 16 vCPUs (Intel Xeon), summing to 84 min.", "r²SCAN relaxation in a fixed cell, 2 runs (88 atoms, 8 k-points, spin-polarised, cell with vacuum): 18 min (9 steps) and 41 min (12 steps) on 32 vCPUs.", "r²SCAN single point, 6 runs (spin-polarised): from 4.2 min (22 atoms, 288 k-points) to 12 min (44 atoms, 36 k-points, cell with vacuum) on 16 vCPUs (Intel Xeon), summing to 49 min.", "r²SCAN single point, 4 runs (spin-polarised, cell with vacuum): from 11 min (44 atoms, 36 k-points) to 53 min (88 atoms, 18 k-points) on 32 vCPUs (Intel Xeon), summing to 90 min.", "Together these used 117 vCPU-hours.", "These runs were for 6 cuts of its faces together."]}}